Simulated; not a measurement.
{"formula": "Cu9O2(PO4)4(OH)2", "space_group": "P-1", "property": "electric field gradients and quadrupole couplings", "method": {"name": "r²SCAN+U (U = 3 eV on Cu)", "program": "dft", "known_error": "In our tests on 74 crystals, none a known magnet or with a U, 83 quadrupole couplings lay typically 10% from the measured ones, but small ones can be far off, and in four salts with nearly degenerate d orbitals Fe's Mössbauer splittings were mostly 1.6 to 3 times too large."}, "notes": ["The gradients are for atoms at rest. Vzz is the tensor's principal value of largest size. A coupling is the size of eQVzz/h, for the isotope's tabulated quadrupole moment Q (Stone, IAEA, INDC(NDS)-0833, 2021). A site's number counts its element's sites in the structure's order.", "The gradients are those of the magnetic state, whose order, uneven filling of the orbitals or slight distortion can give a site a gradient or an asymmetry that the structure's symmetry forbids. Where it makes a site's atoms differ, the largest is given. An NQR line leaves out the hyperfine field of that order, which would split it.", "Our tests had no ²H. Where water or a CH₃, NH₃ or NH₄ group turns, a measured coupling is an average, and can be far smaller.", "The remaining notes are on the crystal's structure and ground state.", "In our tests on ten oxides and oxychlorides of divalent Cu, the gap in r²SCAN with a U missed measured ones by 0.4 eV on average, and was from 1.0 too narrow to 0.4 too wide.", "r²SCAN+U can choose the wrong magnetic order, or give one to a crystal that really has none."], "caution": "Some of these results are doubtful; see the notes after them.", "values": {"sites": {"Cu1": {"Vzz_1e21_V_per_m2": -7.74, "asymmetry": 0.06, "Vzz_axis": "at 89° to its shortest bond (to O)", "isotope": "63Cu", "quadrupole_coupling_size_MHz": 41.2, "highest_NQR_line_MHz": 20.6}, "Cu2": {"Vzz_1e21_V_per_m2": 17.4, "asymmetry": 0.75, "Vzz_axis": "towards a neighbouring O", "isotope": "63Cu", "quadrupole_coupling_size_MHz": 92.4, "highest_NQR_line_MHz": 50.4}, "Cu3": {"Vzz_1e21_V_per_m2": -16.4, "asymmetry": 0.76, "Vzz_axis": "at 90° to its shortest bond (to O)", "isotope": "63Cu", "quadrupole_coupling_size_MHz": 87.1, "highest_NQR_line_MHz": 47.6}, "Cu4": {"Vzz_1e21_V_per_m2": -17.2, "asymmetry": 0.1, "Vzz_axis": "at 80° to its shortest bond (to O)", "isotope": "63Cu", "quadrupole_coupling_size_MHz": 91.6, "highest_NQR_line_MHz": 45.9}, "Cu5": {"Vzz_1e21_V_per_m2": -15.6, "asymmetry": 0.43, "Vzz_axis": "at 87° to its shortest bond (to O)", "isotope": "63Cu", "quadrupole_coupling_size_MHz": 82.8, "highest_NQR_line_MHz": 42.6}, "H": {"Vzz_1e21_V_per_m2": 2.97, "asymmetry": 0.05, "isotope": "2H", "quadrupole_coupling_size_MHz": 0.206, "highest_NQR_line_MHz": 0.157}, "P1": {"Vzz_1e21_V_per_m2": 0.9, "asymmetry": 0.82}, "P2": {"Vzz_1e21_V_per_m2": 0.96, "asymmetry": 0.28}, "O1": {"Vzz_1e21_V_per_m2": 8.94, "asymmetry": 0.55, "isotope": "17O", "quadrupole_coupling_size_MHz": 5.53, "highest_NQR_line_MHz": 1.58}, "O2": {"Vzz_1e21_V_per_m2": -8.46, "asymmetry": 0.98, "isotope": "17O", "quadrupole_coupling_size_MHz": 5.24, "highest_NQR_line_MHz": 1.39}, "O3": {"Vzz_1e21_V_per_m2": 9.37, "asymmetry": 0.85, "isotope": "17O", "quadrupole_coupling_size_MHz": 5.8, "highest_NQR_line_MHz": 1.57}, "O4": {"Vzz_1e21_V_per_m2": 2.78, "asymmetry": 0.88, "isotope": "17O", "quadrupole_coupling_size_MHz": 1.72, "highest_NQR_line_MHz": 0.465}, "O5": {"Vzz_1e21_V_per_m2": -6.34, "asymmetry": 0.94, "isotope": "17O", "quadrupole_coupling_size_MHz": 3.92, "highest_NQR_line_MHz": 1.05}, "O6": {"Vzz_1e21_V_per_m2": 9.45, "asymmetry": 0.65, "isotope": "17O", "quadrupole_coupling_size_MHz": 5.85, "highest_NQR_line_MHz": 1.64}, "O7": {"Vzz_1e21_V_per_m2": 8.0, "asymmetry": 0.99, "isotope": "17O", "quadrupole_coupling_size_MHz": 4.95, "highest_NQR_line_MHz": 1.31}, "O8": {"Vzz_1e21_V_per_m2": 8.61, "asymmetry": 0.81, "isotope": "17O", "quadrupole_coupling_size_MHz": 5.33, "highest_NQR_line_MHz": 1.45}, "O9": {"Vzz_1e21_V_per_m2": 8.94, "asymmetry": 0.86, "isotope": "17O", "quadrupole_coupling_size_MHz": 5.54, "highest_NQR_line_MHz": 1.5}, "O10": {"Vzz_1e21_V_per_m2": -8.94, "asymmetry": 0.9, "isotope": "17O", "quadrupole_coupling_size_MHz": 5.53, "highest_NQR_line_MHz": 1.49}}}, "structure": {"cell": {"a": 5.926, "b": 8.17, "c": 8.845, "alpha": 113.65, "beta": 102.49, "gamma": 94.31}, "sites": [["Cu", "1a", 0, 0, 0], ["Cu", "2i", 0.0256, 0.3227, 0.3569], ["Cu", "2i", 0.1804, 0.4009, 0.0565], ["Cu", "2i", 0.3179, 0.217, 0.6798], ["Cu", "2i", 0.4337, 0.179, 0.2887], ["H", "2i", 0.1307, 0.0438, 0.3784], ["P", "2i", 0.2002, 0.753, 0.4064], ["P", "2i", 0.3386, 0.7283, 0.9703], ["O", "2i", 0.0091, 0.8255, 0.3147], ["O", "2i", 0.0851, 0.5985, 0.4386], ["O", "2i", 0.1555, 0.5667, 0.9452], ["O", "2i", 0.1644, 0.2431, 0.1669], ["O", "2i", 0.221, 0.1697, 0.4343], ["O", "2i", 0.2736, 0.9093, 0.0775], ["O", "2i", 0.3331, 0.9066, 0.583], ["O", "2i", 0.3332, 0.7121, 0.7903], ["O", "2i", 0.3667, 0.6729, 0.2953], ["O", "2i", 0.414, 0.2824, 0.9357]], "relaxed_in": "r²SCAN+U (U = 3 eV on Cu)", "starting_structure": "a measured one from the Crystallography Open Database"}, "ground_state": {"method": "r²SCAN+U", "program": "dft", "energy_above_hull_meV_per_atom": 0, "magnetic_order": "antiferromagnetic"}, "notes_on_the_results": {"notes": ["By Löwdin's projections, Cu2's d orbitals hold 9.26 electrons, and dxy + dx²−y² − (dxz + dyz)/2 − dz² is +0.60, with z along the axis of Vzz; Cu3's d orbitals hold 9.24 electrons, and dxy + dx²−y² − (dxz + dyz)/2 − dz² is −0.65, with z along the axis of Vzz; Cu4's d orbitals hold 9.24 electrons, and dxy + dx²−y² − (dxz + dyz)/2 − dz² is −0.69, with z along the axis of Vzz. These counts move charge from anions to cations, so they compare only between sites with like neighbours, and to about 0.03 electron. A positive imbalance makes Vzz more positive, but uneven p orbitals, which aren't counted, often outweigh it.", "Where the asymmetry is near 1, Vzz's sign and axis say little.", "The remaining notes are on the crystal's structure and ground state.", "The electrons with a U may settle in several states, and this is the lowest that a search found in this cell."]}, "run_times": {"this_property": ["r²SCAN+U single point with electric field gradients (70 atoms, 56 k-points, spin-polarised): 7.0 min on 16 vCPUs (AMD EPYC).", "r²SCAN+U single point (70 atoms, 56 k-points, spin-polarised): 8.9 min on 16 vCPUs (AMD EPYC).", "Together these used 4.2 vCPU-hours."]}}